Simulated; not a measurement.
{"formula": "Ba2ScO3F", "space_group": "I4mm", "property": "point defect", "of": {"defect": "Ba vacancy", "site": ["Ba", "2a", 0, 0, 0]}, "method": {"name": "HSE06 supercell at one k-point, with the atoms held where r²SCAN left them after a search in PBEsol, and corrected for its size", "program": "VASP 6.6.1, with our DFT code for the band gap and the permittivities, and pydefect 0.10.1 for the correction", "known_error": "This sort of defect wasn't checked systematically, but donors' levels deeper than 0.1 eV were 0.3 eV from measured ones on average, and anion vacancies' 0.5 eV; it binds localised holes less deeply than our study in r²SCAN, by up to 2 eV in the widest gaps."}, "notes": ["At a charge of 0 or above, the vacancy's holes can bond the anions around it in many ways. So further starting structures brought those anions together, or moved one towards the empty site. The most promising new structures, if any, were also relaxed in r²SCAN, and count where it finds them clearly lower. A still lower one isn't ruled out.", "Only the nearest neighbours are listed, so longer bonds may be left out.", "The remaining notes are on the crystal's structure and ground state.", "The gap in r²SCAN is typically 20 to 30% too narrow, by our tests."], "caution": "Some of these results are doubtful; see the notes after them.", "values": {"host_band_gap_eV": 5.04, "stable_charges": null, "transition_levels": [{"charges": "+2/0", "above_valence_band_eV": null, "below_conduction_band_eV": null}, {"charges": "0/-1", "above_valence_band_eV": 0.62, "below_conduction_band_eV": 4.42}, {"charges": "-1/-2", "above_valence_band_eV": 0.65, "below_conduction_band_eV": 4.39}]}, "structure": {"cell": {"a": 4.148, "c": 13.523}, "sites": [["Ba", "2a", 0, 0, 0], ["Ba", "2a", 0, 0, 0.275], ["Sc", "2a", 0, 0, 0.6258], ["O", "2a", 0, 0, 0.4764], ["O", "4b", 0, 0.5, 0.1447], ["F", "2a", 0, 0, 0.8036]], "relaxed_in": "r²SCAN", "starting_structure": "a calculated one from the Materials Project"}, "ground_state": {"method": "r²SCAN", "program": "our DFT code", "energy_above_hull_meV_per_atom": 0, "magnetic_order": "none"}, "notes_on_the_results": {"notes": ["Charges from +2 to −2 were calculated, in a supercell of 63 atoms whose images lie 11.1 Å apart. There, at one mean-value k-point, away from Γ, VASP relaxed 32 defect structures with PBEsol, and then, with r²SCAN, the best at each charge that the defect held. A relaxation stops, often at its first step in the second functional, once it is predicted to gain under 4 meV more in the first or 8 meV in the second, and that gain is counted. One that runs out of steps may have up to 50 meV left. The size correction (after Kumagai and Oba) uses a static permittivity of 12 to 21 by axis. Of two sites it is on the one that is lowest at a charge of −2, by 0.21 eV in PBEsol. Its other charges were started only there, and on another site its levels may differ.", "VASP then ran HSE06 on four of the defect's structures and on the perfect cell, with the atoms held. Those are the states that were stable in r²SCAN or might become so, and the hybrid hasn't tested any other charge. The valence-band top is the perfect cell's highest level, moved by r²SCAN's step from its k-point to the true top, and the gap of 5.0 eV is HSE06's by our DFT code.", "As the Fermi level rises through the gap, the defect's charge seems to go from +2 to 0, then −1, then −2. (+2/0) isn't settled: at a charge of +1, its electron might trap itself in so polar a crystal, and no distortion that would trap it was calculated. Whatever that state's energy, the charges +2 and 0 cross 0.40 eV above the valence-band top and 4.64 eV below the conduction-band bottom. The charge of 0 may not be stable at all, since the state at a charge of +1 may lie lower. (0/−1) lies 0.62 eV above the valence-band top and 4.42 eV below the conduction-band bottom. (−1/−2) lies 0.65 eV above the valence-band top and 4.39 eV below the conduction-band bottom.", "Counting from the valence-band top, the study from r²SCAN's energies, in the same gap, has (+2/−1) unsettled at 0.25 eV; (−1/−2) at 0.95 eV. That study's energy at a charge of −1 isn't plain r²SCAN's, whose self-interaction tends to spread a carrier. The trapped hole's energy is taken from its orbital, as calculated in the same structure without that carrier.", "At a charge of −2, its nearest F (at first 2.66 Å away) moves about 0.1 Å outwards, and its 8 nearest O (at first 2.85 to 2.95 Å away) move by up to 0.3 Å outwards. At a charge of −1, with one unpaired electron and 80% of the atoms' spin on one O, its nearest F (at first 2.66 Å away) moves about 0.1 Å outwards, and its 8 nearest O (at first 2.85 to 2.95 Å away) move by 0.1 to 0.3 Å outwards. At a charge of 0, one O atom nearby moves 1.1 Å towards the site, and then has 1 O at 1.50 Å, while one other O atom moves 0.6 Å towards the site. At a charge of +2, one O atom nearby moves 2.0 Å towards the site, and then has 2 O at 1.47 to 1.50 Å.", "At a charge of +2, HSE06 leaves a force of 0.9 eV/Å, net of any in the perfect cell, on an atom, so that state might gain up to some tenths of an eV by relaxing. With self-interaction taken out, the study in r²SCAN traps a hole 0.95 eV from the valence-band top, at a charge of −1. Methods can differ by half an eV or more on such a carrier, even on one structure.", "The study in r²SCAN has these doubts, which the hybrid hasn't tested. With the Fermi level at the valence-band top, Sc on Ba's site and a distant vacancy of Sc together cost 0.8 eV less, so there this vacancy may turn into such a pair.", "The charge −1 is stable by only 0.02 eV, which is within this method's error, so it may not be stable at all. HSE06 often makes so wide a gap too narrow, by a few tenths of an eV or, in the widest, by over 2 eV, so levels may lie further from one edge or both than is given, and one just inside the true gap may be missed.", "Another form of this crystal is 4 meV per atom lower, so this one may be unstable to a distortion that this supercell can't hold."]}, "run_times": {"this_property": ["Our DFT code, r²SCAN single point (7 atoms, 72 k-points): 5 s on 4 vCPUs (Intel Xeon).", "Our DFT code, HSE06 single point with band energies (7 atoms, 75 k-points, bands at 2 k-points): 17 s on 16 vCPUs (Intel Xeon).", "Our DFT code, r²SCAN single point with band energies (7 atoms, 147 k-points, bands at 4 k-points): 5 s on 4 vCPUs (Intel Xeon).", "Our DFT code, r²SCAN DFPT Γ-point phonons, permittivity and Born charges with their ground state (7 atoms, 72 k-points, further k-points of its own for the field's response): 31 s on 4 vCPUs (AMD EPYC).", "pydefect, finite-size charge corrections, 42 runs: 1 to 4 s each on 4 vCPUs, summing to 96 s.", "Its runs, timed or not, include those on the perfect crystal, and the semilocal search for the defect's structures."]}}